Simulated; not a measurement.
{"formula": "GaAl5", "space_group": "P-3m1", "property": "orbital make-up of the electronic states", "method": {"name": "r²SCAN, with Löwdin's projections of the states", "program": "our DFT code", "known_error": "In our tests on 61 crystals, our DFT code and VASP agreed within 0.05 eV on a centre and 1 point on a share nine times in ten, but another choice of orbitals often changes a share by 10 to 60% of itself, and typically moves a centre by 0.1 eV, or by 0.3 for an early metal's d and 0.7 for a metal's p."}, "notes": ["Our DFT code projects the states on free atoms' orbitals, made orthogonal by Löwdin's method, and our own script averages over energy, so counts and shares are approximate.", "A shell's centre is the mean energy of the middle 80% of its filled states, over all its element's atoms, and its marks are the means around their 10% and 90% points. Its count includes its share of the bonds, so a formally empty shell has one too.", "Energies are from the Fermi level, and states are counted down to −17 eV. A shell may have gaps between its marks, so its centre is a mean and needn't be a level. Weight in a distant band can pull a mark far out, and the centre too.", "Densities of states are of both spins, and are converged to about 5%, except beside narrow peaks and in dips. Those at the Fermi level are averaged over about 0.1 eV, so beside a steep edge they take in its tail.", "The rest of the states lies in shells that aren't named, such as most elements' outer s, or in no orbital, as between the atoms."], "structure": {"cell": {"a": 2.856, "c": 13.675}, "sites": [["Ga", "1a", 0, 0, 0], ["Al", "1b", 0, 0, 0.5], ["Al", "2d", "1/3", "2/3", 0.1675], ["Al", "2d", "1/3", "2/3", 0.6667]], "relaxed_in": "r²SCAN", "starting_structure": "a calculated one from the Alexandria database"}, "values": {"filled_shells": {"Ga 4s": {"electrons_per_atom": 1.2, "centre_eV": -5.67, "lower_mark_eV": -10.9, "upper_mark_eV": -1.1}, "Ga 4p": {"electrons_per_atom": 2.0, "centre_eV": -4.67, "lower_mark_eV": -9.7, "upper_mark_eV": -0.9}, "Al 3p": {"electrons_per_atom": 2.0, "centre_eV": -4.6, "lower_mark_eV": -9.2, "upper_mark_eV": -0.9}}, "states_at_the_fermi_level_per_eV_per_atom": 0.38, "mean_states_per_eV_per_atom_in_ranges_from_the_fermi_level": {"−1.5 to 0 eV": 0.35, "−0.3 to 0 eV": 0.34, "0 to 0.3 eV": 0.41, "0 to 1.5 eV": 0.39}, "shares_at_the_fermi_level_percent": {"Al 3p": 52, "Ga 4p": 10, "Ga 4s": 6, "the rest": 32}, "states_at_the_fermi_level_per_eV_per_atom_of_its_element": {"Ga 4s": 0.14, "Ga 4p": 0.23, "Al 3p": 0.24}}, "ground_state": {"method": "r²SCAN", "program": "our DFT code", "energy_above_hull_meV_per_atom": 33, "magnetic_order": "none"}, "notes_on_the_results": {"notes": ["Within 1.5 eV of the Fermi level the density of states, per eV and atom and averaged over about 0.1 eV, is highest (0.44) at +1.00 eV. Within 1.5 eV of the Fermi level it is lowest (0.31) at −0.35 eV."]}, "run_times": {"this_property": ["Our DFT code, r²SCAN single point with density of states (6 atoms, 588 k-points, 3,380-point k-mesh for the density of states): 6 s on 16 vCPUs (AMD EPYC)."]}}